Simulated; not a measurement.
{"formula": "RhPd2Au", "space_group": "R-3m", "property": "orbital make-up of the electronic states", "method": {"name": "r²SCAN, with Löwdin's projections of the states", "program": "our DFT code", "known_error": "In our tests on 61 crystals, our DFT code and VASP agreed within 0.05 eV on a centre and 1 point on a share nine times in ten, but another choice of orbitals often changes a share by 10 to 60% of itself, and typically moves a centre by 0.1 eV, or by 0.3 for an early metal's d and 0.7 for a metal's p."}, "notes": ["Our DFT code projects the states on free atoms' orbitals, made orthogonal by Löwdin's method, and our own script averages over energy, so counts and shares are approximate.", "A shell's centre is the mean energy of the middle 80% of its filled states, over all its element's atoms, and its marks are the means around their 10% and 90% points. Its count includes its share of the bonds, so a formally empty shell has one too.", "Energies are from the Fermi level, and states are counted down to −12 eV. A shell may have gaps between its marks, so its centre is a mean and needn't be a level. Weight in a distant band can pull a mark far out, and the centre too.", "Densities of states are of both spins, and are converged to about 5%, except beside narrow peaks and in dips. Those at the Fermi level are averaged over about 0.1 eV, so beside a steep edge they take in its tail.", "The rest of the states lies in shells that aren't named, such as most elements' outer s, or in no orbital, as between the atoms. Most metals' empty p shells aren't projected on, so their neighbours' counts and shares take in part of that weight.", "These states are calculated without spin–orbit coupling, which would split Au 5d.", "The remaining notes are on the crystal's structure and ground state.", "The magnetic orders were compared without spin–orbit coupling, which is strong on Rh, and can change which is lowest.", "r²SCAN can give a metal moments that are too large, or that the real one lacks, and can choose the wrong order."], "values": {"filled_shells": {"Rh 4d": {"electrons_per_atom": 8.1, "centre_eV": -2.56, "lower_mark_eV": -4.8, "upper_mark_eV": -0.4}, "Pd 4d": {"electrons_per_atom": 9.3, "centre_eV": -2.61, "lower_mark_eV": -4.8, "upper_mark_eV": -0.7}, "Au 5d": {"electrons_per_atom": 9.7, "centre_eV": -4.27, "lower_mark_eV": -6.2, "upper_mark_eV": -1.8}}, "states_at_the_fermi_level_per_eV_per_atom": 0.93, "mean_states_per_eV_per_atom_in_ranges_from_the_fermi_level": {"−1.5 to 0 eV": 1.42, "−0.3 to 0 eV": 1.21, "0 to 0.3 eV": 0.73, "0 to 1.5 eV": 0.54}, "shares_at_the_fermi_level_percent": {"Pd 4d": 45, "Rh 4d": 41, "Au 5d": 4, "the rest": 10}, "states_at_the_fermi_level_per_eV_per_atom_of_its_element": {"Rh 4d": 1.53, "Pd 4d": 0.84, "Au 5d": 0.15}}, "structure": {"cell": {"a": 2.795, "c": 27.338}, "sites": [["Rh", "3a", 0, 0, 0], ["Pd", "6c", 0, 0, 0.2532], ["Au", "3b", 0, 0, 0.5]], "relaxed_in": "r²SCAN", "starting_structure": "a calculated one from the Alexandria database"}, "ground_state": {"method": "r²SCAN", "program": "our DFT code", "energy_above_hull_meV_per_atom": 86, "magnetic_order": "ferromagnetic"}, "notes_on_the_results": {"notes": ["Within 1.5 eV of the Fermi level the density of states, per eV and atom and averaged over about 0.1 eV, is highest (1.72) at −1.35 eV. Within 1.5 eV of the Fermi level it is lowest (0.27) at the upper end of that range."]}, "run_times": {"this_property": ["Our DFT code, r²SCAN single point with density of states (4 atoms, 15×15×15 k-mesh, 27×27×27 k-mesh for the density of states, spin-polarised): 93 s on 16 vCPUs (Intel Xeon)."]}}